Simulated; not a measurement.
{"formula": "Ba4La3F17", "space_group": "P1", "property": "point defect", "of": {"defect": "Mg on La's site", "site": ["La", "1a", 0.3387, 0.2129, 0.9074]}, "method": {"name": "r²SCAN supercell at one k-point, searched from several starting structures in PBEsol, relaxed in VASP, given its energies by single points in our DFT code, corrected for its size, and set against HSE06's band edges", "program": "VASP 6.6.1 for the supercells' structures, with our DFT code for their energies, our DFT code for the band edges and the permittivity, and pydefect 0.10.1 for the correction", "known_error": "Twenty-four acceptors' levels were 0.26 eV from measured ones on average, and mostly too deep; formation energies were 0.5 eV off for Schottky and Frenkel pairs, nearly all in halides, and a like calculation of neutral oxygen vacancies was 0.8 eV off. All those tests but the oxygen vacancies' had VASP's energies for the supercells, and not our DFT code's. The cells weren't relaxed again in our DFT code, which would usually change the energies only slightly. A capture's relaxation and emission peak are more sensitive to that."}, "notes": ["The remaining notes are on the crystal's structure and ground state.", "The gap of a halide in r²SCAN is typically 25 to 35% too narrow, by our tests."], "caution": "Some of these results are doubtful; see the notes after them.", "values": {"host_band_gap_eV": 8.28, "stable_charges": [1, 0, -1], "transition_levels": [{"charges": "+1/0", "above_valence_band_eV": 0.43, "below_conduction_band_eV": 7.84}, {"charges": "0/-1", "above_valence_band_eV": 1.0, "below_conduction_band_eV": 7.28}], "formation_energy_with_fermi_level_at_valence_band_top_eV": {"+1": null, "0": 2.14, "-1": 3.14}, "formation_energy_with_fermi_level_in_mid_gap_eV": -1.0, "growth_for_these_energies": {"favours_the_defect": "most", "chemical_potentials_from_elements_at_0_K_eV": {"Mg": -9.39, "La": -14.88}, "in_equilibrium_with": ["F₂ gas at 1000 K and 1 bar", "solid BaF₂ from the Materials Project", "solid Ba₂Mg₃F₁₀ from the Materials Project"]}, "unpaired_electrons": {"+1": null, "0": 1, "-1": 0}, "capture_of_a_carrier": {"charge_before": 0, "captures": "electron", "zero_phonon_line_eV": 7.28, "relaxation_energy_eV": 2.78, "mean_phonon_energy_meV": 52, "huang_rhys_factor": 52.9, "classical_barrier_to_nonradiative_capture_eV": 1.82, "emission_peak_if_radiative_eV": 4.5, "emission_width_at_300_K_eV": 1.03}}, "structure": {"cell": {"a": 9.575, "b": 9.58, "c": 9.618, "alpha": 73.19, "beta": 72.69, "gamma": 72.92}, "sites": [["Ba", "1a", 0, 0, 0], ["Ba", "1a", 0.0385, 0.6337, 0.7905], ["Ba", "1a", 0.4296, 0.8388, 0.6953], ["Ba", "1a", 0.4717, 0.473, 0.4725], ["Ba", "1a", 0.6248, 0.7884, 0.0478], ["Ba", "1a", 0.6755, 0.4254, 0.8497], ["Ba", "1a", 0.7802, 0.0441, 0.6344], ["Ba", "1a", 0.8422, 0.6804, 0.425], ["La", "1a", 0.1157, 0.2763, 0.5822], ["La", "1a", 0.1969, 0.8938, 0.3498], ["La", "1a", 0.2624, 0.5638, 0.1227], ["La", "1a", 0.3387, 0.2129, 0.9074], ["La", "1a", 0.5791, 0.1249, 0.2713], ["La", "1a", 0.9097, 0.3534, 0.1942], ["F", "1a", 0.0092, 0.5758, 0.116], ["F", "1a", 0.0648, 0.2899, 0.9604], ["F", "1a", 0.0849, 0.7787, 0.2252], ["F", "1a", 0.1178, 0.0472, 0.5296], ["F", "1a", 0.1815, 0.4914, 0.3946], ["F", "1a", 0.1888, 0.762, 0.9057], ["F", "1a", 0.2053, 0.3045, 0.1642], ["F", "1a", 0.2261, 0.0891, 0.7778], ["F", "1a", 0.2441, 0.3903, 0.6911], ["F", "1a", 0.2735, 0.992, 0.0828], ["F", "1a", 0.2805, 0.7198, 0.5664], ["F", "1a", 0.3502, 0.4618, 0.9009], ["F", "1a", 0.3792, 0.6889, 0.2481], ["F", "1a", 0.3842, 0.199, 0.4781], ["F", "1a", 0.4348, 0.9413, 0.3254], ["F", "1a", 0.4749, 0.6575, 0.9536], ["F", "1a", 0.4844, 0.3915, 0.19], ["F", "1a", 0.518, -0.0018, 0.8255], ["F", "1a", 0.541, 0.149, 0.03], ["F", "1a", 0.5613, 0.2816, 0.7122], ["F", "1a", 0.5984, 0.5975, 0.5995], ["F", "1a", 0.6526, 0.9442, 0.4826], ["F", "1a", 0.6977, 0.2483, 0.3842], ["F", "1a", 0.7101, 0.566, 0.2821], ["F", "1a", 0.7242, 0.748, 0.7438], ["F", "1a", 0.7579, 0.9072, 0.1907], ["F", "1a", 0.7814, 0.2275, 0.0888], ["F", "1a", 0.8076, 0.5287, 0.9924], ["F", "1a", 0.8703, 0.8792, 0.8751], ["F", "1a", 0.8996, 0.1917, 0.7596], ["F", "1a", 0.9351, 0.4864, 0.6631], ["F", "1a", 0.9318, 0.3595, 0.4335], ["F", "1a", 0.9867, 0.0822, 0.2741], ["F", "1a", 0.9857, 0.8138, 0.5294]], "relaxed_in": "r²SCAN", "starting_structure": "a guess, made by putting other elements into another crystal's structure, and relaxing or resizing it with learned potentials"}, "ground_state": {"method": "r²SCAN", "program": "our DFT code", "energy_above_hull_meV_per_atom": 0, "magnetic_order": "none"}, "notes_on_the_results": {"notes": ["Charges from +1 to −1 were calculated, in a supercell of 48 atoms whose images lie 9.6 Å apart. There, at one mean-value k-point, away from Γ, VASP relaxed twelve defect structures with PBEsol, and then, with r²SCAN, the best at each charge that the defect held. A relaxation stops, often at its first step in the second functional, once it is predicted to gain under 4 meV more in the first or 8 meV in the second, and that gain is counted. One that runs out of steps may have up to 50 meV left. The size correction (after Kumagai and Oba) uses a static permittivity of 13.8 to 17.8 by axis. Of three sites it is on the one that is lowest at a charge of −1, by 0.10 and 0.16 eV in PBEsol. Its other charges were started only there, and on another site its levels may differ. Of the six sites that La has, only three were calculated.", "Aligned by the mean electrostatic potential, HSE06's valence-band top lies 1.00 eV below r²SCAN's, and its conduction-band bottom 0.62 eV above r²SCAN's, whose gap is 6.66 eV with the supercell's settings. Unless it is said below, a deep level stays put while those edges move, so its depth changes by that edge's shift.", "The formation energies and levels are from single points in our DFT code with r²SCAN, at the same k-point, on the structures that VASP relaxed: the perfect cell's and the defect's at charges of +1, 0 and −1. The elements' energies are our DFT code's too, as the chemical potentials are. The structures, the spins, the orbitals that decide which states count and the relaxation that follows a capture are VASP's. So are r²SCAN's own gap and band edges above, and the energy by which the perfect crystal traps a carrier, which therefore compares only roughly with the energies here.", "At a charge of −1, it has 6 F at 2.02 to 2.24 Å, where La had 9 F at 2.40 to 2.69 Å (of which 3 F are now 3.01 to 3.88 Å away), and lies 0.4 Å off the site, and one F atom has moved 1.0 Å away from the defect's site. At a charge of 0, with one unpaired electron and 93% of the atoms' spin on two F, it has 6 F at 1.95 to 2.12 Å, where La had 9 F at 2.40 to 2.69 Å (of which 3 F are now 3.13 to 3.73 Å away), and lies 0.5 Å off the site, and 2 F atoms have moved 0.9 to 1.0 Å off their sites. At a charge of +1, it has 6 F at 1.94 to 2.50 Å, where La had 9 F at 2.40 to 2.69 Å (of which 3 F are now 2.76 to 3.73 Å away), and lies 0.5 Å off the site, and one F atom has moved 2.2 Å towards the defect's site, and two F have formed a bond of 1.66 Å.", "At a charge of 0 the defect can capture an electron from the conduction-band bottom, which frees 7.28 eV. The atoms then move, by 6.2 amu^½ Å in mass-weighted distance, and give 2.78 eV to phonons, so the emission peaks at 4.50 eV. Of that relaxation, 0.64 eV is the correction for the cell's size, mostly for the ions' polarisation beyond it. The motion and its forces are only those within the cell. By the forces that set off that motion, the phonons' mean energy is 52 meV, and so the Huang–Rhys factor is 53. That makes the band 0.90 eV wide at half its height in the cold, and 1.03 eV at 300 K. The two states' parabolas cross 1.8 eV up, which is the classical barrier to capture without light. Any error in HSE06's gap passes into these energies. Stiff modes rule the phonons' mean energy, so the Huang–Rhys factor is a lower bound. In our tests in GaN, this method's emission peaks were 0.15 to 0.9 eV too low.", "Much of the conduction-band bottom lies on La, whose 4f levels r²SCAN misplaces, so the defect's levels are less sure than usual.", "F₂ is taken as no richer than at 1000 K and 1 bar, and all else is at 0 K. With the Fermi level less than 5.14 eV below the conduction-band bottom its energy is below zero, so it would form until it had pushed the Fermi level back.", "The level (+1/0) lies inside r²SCAN's own valence band, and would leave the gap if it moved with that edge to HSE06's. By this method, the last hole at a charge of +1 is bound hardly more deeply, if at all, than one that traps itself in the perfect crystal, which gains 1.97 eV with its self-interaction avoided. So it may belong or pass to the host, and that charge may not be stable. This Mg has no valence electron left to give once the defect's charge is −1, so at +1 the further holes are on the host's atoms. Only the nearest neighbours are listed, so longer bonds may be left out. HSE06 often makes so wide a gap too narrow, by a few tenths of an eV or, in the widest, by over 2 eV, so levels may lie further from one edge or both than is given, and one just inside the true gap may be missed. The edges' error also passes into the formation energies of charged states, and of those with a shallow or localised carrier.", "With two or more holes, this defect may have a lower structure than the search found, since the atoms around it can then bond or move in more ways than were tried. So the values that this is likeliest to change aren't given, and the others are for the structures that were found."]}, "run_times": {"this_property": ["Our DFT code, r²SCAN single point (48 atoms, 12 k-points): 8 s on 16 vCPUs (AMD EPYC).", "Our DFT code, HSE06 single point with band energies (48 atoms, 8 k-points, bands at 1 k-point): 7.0 min on 32 vCPUs (Intel Xeon).", "Our DFT code, r²SCAN single point with band energies (48 atoms, 3×3×3 k-mesh, bands at 4 k-points): 21 s on 16 vCPUs (Intel Xeon).", "Our DFT code, r²SCAN DFPT Γ-point phonons, permittivity and Born charges with their ground state (48 atoms, 12 k-points, further k-points of its own for the field's response): 6.0 min on 16 vCPUs (Intel Xeon).", "pydefect, finite-size charge corrections, 13 runs: 1 to 3 s each on 4 vCPUs (AMD EPYC), summing to 33 s.", "Our DFT code, r²SCAN single point, 4 runs (48 atoms, 1 k-point): from 11 s (charged cell) to 81 s (spin-polarised) on 4 vCPUs (Intel Xeon), summing to 2.1 min.", "Its runs, timed or not, include those on the perfect crystal, and any on an element, but not those behind its hull of competing phases."]}}